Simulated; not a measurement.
{"formula": "AgInSnBr6", "space_group": "P4_2nm", "property": "orbital make-up of the electronic states", "method": {"name": "r²SCAN+rVV10, with Löwdin's projections of the states", "program": "our DFT code", "known_error": "In our tests on 61 crystals, our DFT code and VASP agreed within 0.05 eV on a centre and 1 point on a share nine times in ten, but another choice of orbitals often changes a share by 10 to 60% of itself, and typically moves a centre by 0.1 eV, or by 0.3 for an early metal's d and 0.7 for a metal's p."}, "notes": ["Our DFT code projects the states on free atoms' orbitals, made orthogonal by Löwdin's method, and our own script averages over energy, so counts and shares are approximate.", "A shell's centre is the mean energy of the middle 80% of its filled states, over all its element's atoms, and its marks are the means around their 10% and 90% points. Its count includes its share of the bonds, so a formally empty shell has one too.", "Energies are from the valence-band top, and states are counted down to −12 eV, or −17 for In 5s, In 5p, Sn 5s, Sn 5p and Br 4p. A shell may have gaps between its marks, so its centre is a mean and needn't be a level. Weight in a distant band can pull a mark far out, and the centre too.", "The shares of the highest filled and the lowest empty state are means over any states that are degenerate with them. Those within 0.3 eV can differ, since a flatter band nearby can outweigh that state.", "The rest of the states lies in shells that aren't named, such as most elements' outer s, or in no orbital, as between the atoms. Most metals' empty p shells aren't projected on, so their neighbours' counts and shares take in part of that weight.", "These states are calculated without spin–orbit coupling, which would split Br 4p, In 5p and Sn 5p.", "The remaining notes are on the crystal's structure and ground state.", "r²SCAN+rVV10 puts Cu's and Ag's filled d levels too high, so such a compound's gap is typically 1 to 2 eV too narrow, and can close."], "structure": {"cell": {"a": 6.709, "c": 12.457}, "sites": [["Ag", "2a", 0, 0, 0], ["In", "2a", 0, 0, 0.3355], ["Sn", "2a", 0, 0, 0.6698], ["Br", "4c", 0.1895, 0.1895, 0.1736], ["Br", "4c", 0.1997, 0.1997, 0.4903], ["Br", "4c", 0.2158, 0.2158, 0.8418]], "relaxed_in": "r²SCAN+rVV10", "starting_structure": "a calculated one from the Alexandria database"}, "values": {"filled_shells": {"Ag 4d": {"electrons_per_atom": 9.9, "centre_eV": -2.44, "lower_mark_eV": -3.7, "upper_mark_eV": -0.9}, "In 5s": {"electrons_per_atom": 0.9, "centre_eV": -6.59, "lower_mark_eV": -14.1, "upper_mark_eV": -3.8}, "In 5p": {"electrons_per_atom": 1.5, "centre_eV": null, "lower_mark_eV": null, "upper_mark_eV": -2.3}, "Sn 5s": {"electrons_per_atom": 1.9, "centre_eV": -5.07, "lower_mark_eV": -7.4, "upper_mark_eV": -0.2}, "Sn 5p": {"electrons_per_atom": 1.4, "centre_eV": null, "lower_mark_eV": null, "upper_mark_eV": -1.9}, "Br 4p": {"electrons_per_atom": 5.4, "centre_eV": -2.47, "lower_mark_eV": -4.5, "upper_mark_eV": -1.0}}, "shares_within_0.3_eV_of_the_valence_band_top_percent": {"Br 4p": 64, "Sn 5s": 21, "Ag 4d": 11, "In 5p": 1, "In 5s": 1, "Sn 5p": 1, "the rest": 2}, "shares_within_0.3_eV_of_the_conduction_band_bottom_percent": {"In 5s": 39, "Br 4p": 34, "Sn 5p": 13, "Ag 4d": 1, "Sn 5s": 1, "In 5p": 1, "the rest": 11}, "shares_of_the_highest_filled_state_percent": {"Br 4p": 65, "Sn 5s": 22, "Ag 4d": 10, "In 5s": 1, "In 5p": 1, "the rest": 2}, "shares_of_the_lowest_empty_state_percent": {"In 5s": 38, "Br 4p": 32, "Sn 5p": 16, "Ag 4d": 1, "In 5p": 1, "Sn 5s": 1, "the rest": 12}}, "ground_state": {"method": "r²SCAN+rVV10", "program": "our DFT code", "energy_above_hull_meV_per_atom": 50, "magnetic_order": "none"}, "notes_on_the_results": {"notes": ["Part of In 5p lies far down, among the s bands, which pull its lower mark down to −14.9 eV, and can pull its centre too, which comes out at −7.31 eV, so neither is given as a value.", "Part of Sn 5p lies far down, among the s bands, which pull its lower mark down to −14.4 eV, and can pull its centre too, which comes out at −4.47 eV, so neither is given as a value."]}, "run_times": {"this_property": ["Our DFT code, r²SCAN+rVV10 single point with density of states (18 atoms, 48 k-points, 405-point k-mesh for the density of states): 71 s on 16 vCPUs (Intel Xeon)."]}}